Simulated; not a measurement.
{"formula": "ZrTaSi", "space_group": "Pnma", "property": "optical response and colour of a metal", "method": {"name": "r²SCAN", "program": "our DFT code", "known_error": "In our tests on 21 metals, its reflectance near 633 nm missed the measured one by 4 percentage points in the median, but by 19 to 28 in copper, TiN and AuAl₂, and in an earlier test by 38 in VN."}, "notes": ["The spectrum is that of independent particles, without local fields or spin–orbit coupling. The free electrons' damping isn't calculated, but taken as 0.1 eV. The transitions between bands are smeared by 0.1 eV, and their lifetimes, which would smooth peaks and dips, are left out.", "A reflectance is a flat surface's at normal incidence, and the colour is that of its mirror reflection in daylight. They and ε are means over polarisations. The film is free-standing and has that mean ε, and the sunlight is AM1.5G. The sphere is far smaller than the wavelength, and a value for a range is a mean over photon energy.", "The lowest plasmon is taken as the first energy at which ε₁ rises through zero with an ε₂ under 2, or under 5 if that zero is sharp. The strongest peak of energy loss can lie far higher. Over 8 eV ε₁ often grazes zero, so the plasmon can be many eV wide, and another zero could have counted. Its energy hasn't been tested against measurement."], "values": {"unscreened_plasma_energy_of_free_electrons_eV": 3.23, "least_unscreened_plasma_energy_over_polarisations_eV": 2.6, "polarisation_of_plasmon_and_onset": "along b", "lowest_plasmon_eV": 18.94, "interband_onset_eV": null, "reflectance_percent": {"450 nm": 47, "550 nm": 50, "633 nm": 51, "650 nm": 52}, "permittivity_at_633_nm": {"ε1": 3.7, "ε2": 20}, "interband_ε2": {"0.5 eV": 53, "0.75 eV": 40, "1 eV": 34, "1.25 eV": 27, "1.5 eV": 24, "2 eV": 20, "3 eV": 14, "5 eV": 10}, "colour_CIELAB": {"L*": 76, "a*": 0, "b*": 4, "C*": 4}, "sunlight_absorbed_by_an_opaque_piece_percent": 46, "daylight_through_a_10_nm_film_percent": 24, "width_of_hyperbolic_range_eV": 0.0, "absorption_of_a_small_sphere_in_water_um2_per_um3": {"400 to 700 nm": 14, "700 to 1350 nm": 5.0}, "mean_interband_ε2_from_800_to_2500_nm": 34}, "structure": {"cell": {"a": 6.993, "b": 3.636, "c": 8.459}, "sites": [["Zr", "4c", 0.0419, 0.25, 0.1676], ["Ta", "4c", 0.1323, 0.25, 0.56], ["Si", "4c", 0.2558, 0.25, 0.8598]], "relaxed_in": "r²SCAN", "starting_structure": "a calculated one from the Open Quantum Materials Database"}, "ground_state": {"method": "r²SCAN", "program": "our DFT code", "energy_above_hull_meV_per_atom": 0, "magnetic_order": "none"}, "notes_on_the_results": {"notes": ["The free electrons' plasma energy is 3.23 eV (2.6 along a, 3.9 along b and 3.0 along c). The plasmon is given for light polarised along b, where the crystal conducts best. That polarisation's ε₁ first rises through zero at 0.88 eV, but with an ε₂ of 25 that is too damped to count as a plasmon. The lowest zero that is sharp, or has little loss, is the plasmon at 18.94 eV.", "Up to 8 eV, the mean ε₂ of the transitions between bands has a local peak of 10 at 7.2 eV. For light polarised along b, the ε₂ of the transitions between bands is already over 1 at 0.3 eV, the lowest energy that is looked at, so no onset is given. A clear window, in which it stays under 1 just above the plasmon, is looked for only where the plasmon lies under 5 eV.", "At 633 nm, depending on the polarisation, it reflects 50% along a, 53% along b and 50% along c, a contrast of 3 points.", "The absorption of a small sphere of it in water has no strong, clear peak between 0.5 and 5 eV, but rises to 49 μm² per μm³ by 5 eV. The sphere's plasmon needs ε₁ near −3.5 and a small ε₂.", "From 5.49 eV to 6.81 eV, ε₁ is negative for one polarisation and positive for another, and that is the widest of several such stretches. But to count as hyperbolic it has to be larger in size than ε₂ in both, and no such range is 0.05 eV wide. Within that stretch it comes nearest at 6.20 eV, where ε is −0.32 + 7.3i along a, −1.8 + 7.2i along b and 2.4 + 7.1i along c.", "The remaining notes are on the crystal's structure and ground state.", "An estimate puts this formula's other structure higher. It rests on a stored DFT result in VASP's r²SCAN+rVV10, shifted by a fit to the scale of our DFT code's r²SCAN. Only the shift depends on a structure that a learned potential relaxed."]}, "run_times": {"this_property": ["Our DFT code, r²SCAN single point with independent-particle optics (12 atoms, 280 k-points, 104 empty bands): 21 min on 4 vCPUs (AMD EPYC)."]}}